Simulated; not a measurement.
{"material": "amorphous Si₆₅Al₃₀Ca₅ oxynitride with 52% N", "family": "silicate glasses and oxynitrides", "design": {"base": "Si", "second": "Ca", "second_percent": 5, "third": "Al", "third_percent": 30, "fourth": null, "fourth_percent": 0, "nitrogen": 52}, "nominal_atomic_percent": {"Al": 12.35, "Ca": 2.06, "N": 30.59, "O": 28.24, "Si": 26.76}, "method": "One cell of this glass, which learned potentials quenched from the melt and DFT then relaxed. One cell's values scatter about the glass's. Springs kept the hot anions from pairing. So fast a quench leaves more disorder than a real glass has, and the composition may really crystallise or unmix. VASP then calculated the cells in r²SCAN+rVV10 at one k-point, without spin. A cell counts as relaxed if no force is over 0.15 eV/Å. A learned potential proposes how the ions follow a strain or a field, and directions in which it slides are pinned. That can leave one cell's modulus a fifth too high. The moduli are Voigt's averages, an upper bound. Neighbours are counted within 1.32 times the cation's usual distance to its three nearest anions, and their means are over the cations. The mean bond length averages each kind of bond's median. The formation energy is from the elements' crystals and molecules, whose runs had their own cutoff and k-meshes, with no correction. The electrons' responses are plain r²SCAN's. The spectrum is of independent electrons on a finer mesh, with the empty bands raised by HSE06's shift. Tauc's line is fitted where α is 30,000 to 200,000 per cm, and no gap is given where it ends well below the cells' lowest transitions. The index is at 633 nm, from ε∞ in a finite field, with that spectrum's dispersion.", "check_against_measurements": {"summary": "Against measurements on dense films and bulk glasses of oxides and oxynitrides, this method's mean error, and its root-mean-square error in a change, were: density 1% low and 5% (45 cases); Young's modulus 18% low and 21% (29 cases); index 1% high and 3% (34 cases); dielectric constant κ 3% low and 37% (76 cases); Tauc gap 13% low and 23% (31 cases, and 1 with no value). Over amorphous materials of all sorts, they were 1% high and 2% for 50 bond lengths, and 1% high and 13% for 53 coordination numbers. No formation energy or thermal conductivity was compared.", "properties": {"density": {"bar": "met", "least_change_taken_as_resolved": "12%"}, "Young's modulus": {"bar": "missed, with an error in a change of 21% (23% among films), against a bar of 11% and 64% for predicting no change", "least_change_taken_as_resolved": "26%"}, "refractive index": {"bar": "missed, with an error in a change of 4.1% among films, against a bar of 3.5% and 19% for predicting no change", "least_change_taken_as_resolved": "7%"}, "dielectric constant κ": {"bar": "missed, with an error in a change of 37% (45% among films), against a bar of 15% and 90% for predicting no change", "least_change_taken_as_resolved": "45%"}, "Tauc gap": {"bar": "missed, with an error in a change of 23%, against a bar of 9% and 39% for predicting no change", "least_change_taken_as_resolved": "26%"}, "mean bond length": {"bar": "missed, with an error in a change of 2.7% among films, against a bar of 2% and 22% for predicting no change", "least_change_taken_as_resolved": "4%"}, "mean coordination number": {"bar": "missed, with an error in a change of 13% (15% among films), against a bar of 10% and 69% for predicting no change", "least_change_taken_as_resolved": "17%"}}}, "atoms_in_the_cell": {"Al": 13, "Ca": 2, "N": 31, "O": 29, "Si": 27}, "density_g_per_cm3": 2.854, "youngs_modulus_gpa": 156.904, "mean_coordination": 4.167, "mean_bond_length_angstrom": 1.792, "formation_energy_ev_per_atom": -1.991, "static_dielectric_constant": 7.284, "refractive_index": 1.813, "tauc_gap_ev": 4.92, "bulk_modulus_gpa": 104.716, "shear_modulus_gpa": 62.748, "electronic_dielectric_constant": 3.213, "hse06_gap_between_levels_at_gamma_ev": 4.279, "failures": [], "structure_from_the_learned_potential": {"cubic_cell_side_angstrom": 10.683, "positions_angstrom": {"Al": [[5.944, 6.864, 0.242], [5.012, 10.512, 6.608], [2.907, 10.625, 10.632], [8.104, 8.529, 0.718], [3.097, 0.966, 4.973], [0.698, 6.462, 9.253], [1.441, 10.363, 2.657], [0.877, 3.495, 6.533], [5.831, 4.413, 8.872], [8.562, 5.409, 10.345], [5.468, 7.055, 7.711], [1.156, 5.695, 1.516], [1.8, 8.808, 5.709]], "Ca": [[10.348, 4.062, 3.711], [6.813, 7.87, 4.161]], "N": [[7.8, 4.705, 8.645], [0.598, 2.331, 10.022], [8.196, 5.635, 3.662], [8.578, 8.344, 2.601], [4.734, 5.912, 1.243], [6.189, 3.498, 4.581], [6.73, 1.036, 6.579], [3.585, 2.842, 5.203], [9.164, 3.833, 0.39], [2.524, 1.11, 3.165], [10.539, 10.548, 3.665], [6.745, 4.295, 1.858], [4.234, 3.379, 2.456], [8.671, 1.863, 8.713], [6.006, 0.674, 9.437], [2.457, 3.319, 7.712], [4.042, 1.215, 0.709], [8.436, 2.757, 2.956], [0.184, 10.281, 8.946], [4.716, 8.022, 3.002], [7.795, 6.646, 0.795], [7.387, 7.32, 7.96], [7.688, 0.083, 3.853], [1.383, 10.144, 0.834], [6.897, 1.746, 1.157], [4.396, 10.245, 4.937], [5.562, 9.132, 7.87], [4.231, 5.524, 4.168], [5.358, 3.463, 10.387], [5.423, 3.404, 7.357], [1.47, 0.066, 5.918]], "O": [[0.348, 2.382, 5.169], [1.139, 6.291, 7.639], [3.924, 1.14, 6.979], [10.268, 6.194, 2.036], [0.768, 4.95, 5.487], [1.125, 7.841, 10.155], [0.597, 1.592, 7.719], [2.221, 9.167, 3.738], [6.431, 8.697, 10.571], [9.588, 6.359, 9.22], [5.52, 6.15, 9.32], [8.037, 10.045, 8.338], [2.392, 6.435, 2.377], [0.899, 5.116, 10.453], [9.371, 6.155, 6.558], [3.305, 7.792, 5.32], [4.076, 6.011, 7.139], [0.488, 7.695, 5.481], [9.539, 8.985, 0.008], [5.746, 7.13, 5.878], [9.36, 0.553, 5.981], [7.586, 9.256, 5.941], [2.217, 9.057, 7.496], [4.021, 9.41, 10.108], [2.511, 0.729, 8.97], [10.271, 3.86, 7.739], [8.767, 0.131, 1.687], [0.902, 3.852, 1.784], [8.075, 3.295, 6.432]], "Si": [[7.865, 0.157, 5.527], [1.798, 2.225, 8.775], [0.399, 9.275, 10.404], [3.815, 8.916, 4.07], [7.781, 1.179, 2.528], [10.261, 1.208, 9.025], [5.47, 9.675, 9.545], [0.315, 6.321, 6.268], [1.483, 10.465, 7.733], [6.527, 2.88, 6.162], [7.343, 0.837, 8.343], [8.742, 6.608, 2.371], [5.174, 4.28, 1.242], [3.498, 1.899, 2.135], [7.279, 8.872, 7.511], [3.87, 2.8, 6.89], [0.086, 0.748, 5.134], [4.47, 3.822, 4.149], [3.987, 6.523, 2.659], [7.896, 3.189, 1.317], [7.344, 4.188, 3.463], [4.265, 6.473, 5.608], [8.549, 6.174, 7.922], [0.19, 3.647, 0.322], [9.11, 9.909, 3.039], [8.755, 3.427, 7.914], [5.557, 1.771, 0.051]]}}, "structure_relaxed_by_dft": {"cubic_cell_side_angstrom": 10.669, "positions_angstrom": {"Al": [[5.932, 6.859, 0.244], [5.007, 10.503, 6.593], [2.895, 10.598, 10.619], [8.09, 8.509, 0.725], [3.096, 0.973, 4.977], [0.703, 6.45, 9.235], [1.442, 10.346, 2.65], [0.882, 3.483, 6.532], [5.824, 4.406, 8.863], [8.551, 5.405, 10.332], [5.452, 7.045, 7.703], [1.158, 5.689, 1.5], [1.804, 8.8, 5.686]], "Ca": [[10.366, 4.045, 3.703], [6.814, 7.849, 4.157]], "N": [[7.789, 4.698, 8.636], [0.595, 2.314, 10.018], [8.186, 5.635, 3.677], [8.573, 8.332, 2.598], [4.715, 5.906, 1.231], [6.17, 3.494, 4.58], [6.72, 1.033, 6.574], [3.55, 2.861, 5.2], [9.143, 3.828, 0.384], [2.51, 1.113, 3.171], [10.535, 10.529, 3.667], [6.73, 4.303, 1.871], [4.223, 3.372, 2.455], [8.655, 1.859, 8.703], [5.992, 0.674, 9.432], [2.455, 3.323, 7.722], [4.011, 1.223, 0.703], [8.426, 2.762, 2.954], [0.186, 10.251, 8.92], [4.725, 8.015, 2.99], [7.78, 6.635, 0.801], [7.372, 7.305, 7.949], [7.682, 0.088, 3.849], [1.371, 10.123, 0.832], [6.866, 1.736, 1.183], [4.409, 10.248, 4.915], [5.553, 9.126, 7.856], [4.225, 5.525, 4.153], [5.36, 3.454, 10.381], [5.419, 3.396, 7.353], [1.477, 0.065, 5.912]], "O": [[0.341, 2.38, 5.168], [1.144, 6.297, 7.62], [3.917, 1.144, 6.95], [10.254, 6.17, 2.03], [0.776, 4.94, 5.481], [1.129, 7.821, 10.148], [0.599, 1.591, 7.707], [2.23, 9.161, 3.735], [6.423, 8.688, 10.567], [9.581, 6.35, 9.205], [5.511, 6.141, 9.305], [8.023, 10.029, 8.331], [2.382, 6.442, 2.366], [0.896, 5.103, 10.426], [9.362, 6.153, 6.543], [3.312, 7.797, 5.307], [4.061, 6.0, 7.121], [0.487, 7.69, 5.455], [9.516, 8.97, 10.668], [5.741, 7.122, 5.867], [9.355, 0.536, 5.98], [7.577, 9.239, 5.931], [2.227, 9.033, 7.476], [4.015, 9.387, 10.104], [2.514, 0.719, 8.957], [10.262, 3.862, 7.728], [8.781, 0.146, 1.686], [0.914, 3.845, 1.775], [8.067, 3.292, 6.421]], "Si": [[7.857, 0.157, 5.525], [1.794, 2.218, 8.771], [0.393, 9.255, 10.386], [3.83, 8.919, 4.053], [7.783, 1.181, 2.529], [10.242, 1.192, 9.009], [5.461, 9.66, 9.535], [0.32, 6.316, 6.25], [1.489, 10.442, 7.719], [6.516, 2.877, 6.155], [7.326, 0.835, 8.337], [8.731, 6.591, 2.374], [5.161, 4.277, 1.245], [3.477, 1.901, 2.136], [7.27, 8.855, 7.503], [3.857, 2.81, 6.887], [0.093, 0.743, 5.129], [4.455, 3.822, 4.144], [3.977, 6.522, 2.646], [7.868, 3.191, 1.316], [7.34, 4.184, 3.473], [4.258, 6.469, 5.589], [8.536, 6.167, 7.907], [0.182, 3.638, 0.318], [9.108, 9.893, 3.034], [8.747, 3.425, 7.907], [5.539, 1.763, 0.065]]}}, "run_times": ["melt and quench on the learned potential PET-MAD-S 1.6 (with VASP's single points, to correct its pressure), 6 runs (97 to 102 atoms): 4,993 to 6,360 s each on 4 vCPUs (Intel Xeon).", "r²SCAN+rVV10 relaxation in VASP, 6 runs (97 to 102 atoms): 208 to 379 s each on 16 vCPUs (AMD EPYC, Intel Xeon).", "r²SCAN response to a field in VASP, 4 runs (97 to 102 atoms): 486 to 1,050 s each on 16 vCPUs (AMD EPYC, Intel Xeon).", "r²SCAN+rVV10 force constants in VASP, 4 runs (97 to 102 atoms): 422 to 599 s each on 16 vCPUs (AMD EPYC).", "r²SCAN+rVV10 elastic constants in VASP, 6 runs (97 to 102 atoms): 570 to 903 s each on 16 vCPUs (AMD EPYC, Intel Xeon).", "HSE06 levels in VASP, 4 runs (97 to 102 atoms): 101 to 252 s each on 16 vCPUs (AMD EPYC, Intel Xeon).", "r²SCAN optical spectrum in VASP, 4 runs (97 to 102 atoms): 428 to 534 s each on 16 vCPUs (AMD EPYC, Intel Xeon)."]}